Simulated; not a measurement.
{"formula": "RuIr2Te6", "space_group": "C2/m", "property": "orbital make-up of the electronic states", "method": {"name": "r²SCAN, with Löwdin's projections of the states", "program": "our DFT code", "known_error": "In our tests on 61 crystals, our DFT code and VASP agreed within 0.05 eV on a centre and 1 point on a share nine times in ten, but another choice of orbitals often changes a share by 10 to 60% of itself, and typically moves a centre by 0.1 eV, or by 0.3 for an early metal's d and 0.7 for a metal's p."}, "notes": ["Our DFT code projects the states on free atoms' orbitals, made orthogonal by Löwdin's method, and our own script averages over energy, so counts and shares are approximate.", "A shell's centre is the mean energy of the middle 80% of its filled states, over all its element's atoms, and its marks are the means around their 10% and 90% points. Its count includes its share of the bonds, so a formally empty shell has one too.", "Energies are from the Fermi level, and states are counted down to −12 eV, or −17 for Te 5s and Te 5p. A shell may have gaps between its marks, so its centre is a mean and needn't be a level. Weight in a distant band can pull a mark far out, and the centre too.", "Densities of states are of both spins, and are converged to about 5%, except beside narrow peaks and in dips. Those at the Fermi level are averaged over about 0.1 eV, so beside a steep edge they take in its tail.", "The rest of the states lies in shells that aren't named, such as most elements' outer s, or in no orbital, as between the atoms. Most metals' empty p shells aren't projected on, so their neighbours' counts and shares take in part of that weight.", "These states are calculated without spin–orbit coupling, which would split Ir 5d and Te 5p."], "caution": "The crystal's structure or ground state is in some doubt; see the notes after the results.", "structure": {"cell": {"a": 19.938, "b": 4.027, "c": 5.388, "beta": 91}, "sites": [["Ru", "2a", 0, 0, 0], ["Ir", "4i", 0.3409, 0, 0.4878], ["Te", "4i", 0.1191, 0, 0.7898], ["Te", "4i", 0.2157, 0, 0.2636], ["Te", "4i", 0.4573, 0, 0.7185]], "relaxed_in": "r²SCAN", "starting_structure": "a calculated one, made by putting other elements into a structure from the Materials Project or the Crystallography Open Database and relaxing it with the learned potential PET-OMat"}, "values": {"filled_shells": {"Ru 4d": {"electrons_per_atom": 7.5, "centre_eV": -2.36, "lower_mark_eV": -5.0, "upper_mark_eV": -0.9}, "Ir 5d": {"electrons_per_atom": 8.0, "centre_eV": -3.03, "lower_mark_eV": -5.3, "upper_mark_eV": -1.3}, "Te 5s": {"electrons_per_atom": 1.8, "centre_eV": -11.96, "lower_mark_eV": -13.3, "upper_mark_eV": -7.8}, "Te 5p": {"electrons_per_atom": 4.0, "centre_eV": -3.82, "lower_mark_eV": -6.3, "upper_mark_eV": -1.0}}, "states_at_the_fermi_level_per_eV_per_atom": 0.14, "mean_states_per_eV_per_atom_in_ranges_from_the_fermi_level": {"−1.5 to 0 eV": 0.62, "−0.3 to 0 eV": 0.35, "0 to 0.3 eV": 0.2, "0 to 1.5 eV": 0.34}, "shares_at_the_fermi_level_percent": {"Te 5p": 54, "Ir 5d": 22, "Ru 4d": 13, "Te 5s": 7, "the rest": 4}, "states_at_the_fermi_level_per_eV_per_atom_of_its_element": {"Ru 4d": 0.17, "Ir 5d": 0.14, "Te 5s": 0.014, "Te 5p": 0.12}}, "ground_state": {"method": "r²SCAN", "program": "our DFT code", "energy_above_hull_meV_per_atom": 16, "magnetic_order": "none"}, "notes_on_the_results": {"notes": ["Within 1.5 eV of the Fermi level the density of states, per eV and atom and averaged over about 0.1 eV, is highest (1.01) at −1.35 eV. Within 1.5 eV of the Fermi level it is lowest (0.14) at the Fermi level.", "The remaining notes are on the crystal's structure and ground state.", "The ground state's bands, in r²SCAN, touch or overlap only slightly, and that functional can close a real gap."]}, "run_times": {"this_property": ["Our DFT code, r²SCAN single point with density of states (9 atoms, 567 k-points, 3,468-point k-mesh for the density of states): 79 s on 16 vCPUs (AMD EPYC)."]}}